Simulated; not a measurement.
{"step": "AlCl* → Al* + Cl*", "face": "Ir(111)", "about": "Part of a network of reactions for the thermal atomic layer deposition of Ir on itself. The slab was cut from the crystal at rev-vdW-DF2's lattice (a = 3.859 Å), and is 11.1 Å thick, with its lowest 67% of atoms held. In rev-vdW-DF2's tests of this slab with Cl, CO and an adatom, a finer k-mesh than the energies' moved an energy of adsorption by up to 0.02 eV (1.0%), a wider cell (where the site was the same) by 0.05 eV (2.3%), and more held layers by 0.06 eV (2.9%), where the percentages are of those energies' mean size.", "method": "Plane-wave PAW DFT in our DFT code. rev-vdW-DF2 made the structures and vibrations, from starts that learned potentials proposed, and r²SCAN+rVV10, optB88-vdW and RPBE are single points on those structures. optB88-vdW is close kin to rev-vdW-DF2, so their agreement shows little, and RPBE has no dispersion, so it binds large fragments too weakly. A star marks what is adsorbed. Each fragment is alone in its cell on a clean face, where a film that grows is crowded and rough. Energies are electronic, with no zero-point energy unless they say so. The slab is Ir96, with its lowest 64 atoms held, in a cell of 1.03 nm² by 27.5 Å, with a dipole correction. Its k-mesh is 2×2 shifted for structures and 3×3 shifted for energies, which are extrapolated from a Gaussian smearing of 0.2 eV. Each energy had a search for lower electronic states. rev-vdW-DF2's also tested for a magnet, and the other methods have spin only where it found one. Wavenumbers are with the slab held still, so by the reduced mass the stretch of a bond to one of its atoms is too low, by up to about half where that atom is much the lighter. Reactants and products are each at their lowest found, and apart, from runs that aren't among those timed here. Free molecules and solids were relaxed in rev-vdW-DF2 too, in cells and meshes of their own, and each method has one cutoff for them and the slab. Atoms count as bonded within 1.22 times the sum of their covalent radii plus 0.1 Å, and hollows of different stacking aren't told apart.", "search": "The learned potential PET-MAD began 18 scans and 40 guesses with the bonds half made, and refined the lowest, which it also tried at 24 other places. Another learned potential climbed from 32 copies of the lowest tops. DFT tried 3 of the lowest paths, and a lower one may exist. Moves between sites and conformers are taken to be faster than the step. One calculator jumped between all these structures, which is the likely cause of any warning on its trajectory's energy.", "known_errors": ["Against 15 barriers of small molecules on Ru, Rh, Ir and NiAl, derived from measurements (three are those of functionals that match molecular beams, one of them RPBE), the mean absolute error was 0.41 eV (46% of the mean size) in rev-vdW-DF2, 0.50 (55%) in r²SCAN+rVV10, 0.35 (39%) in optB88-vdW and 0.16 (18%) in RPBE. On average rev-vdW-DF2 put the 7 from the gas 0.56 eV (77%) too low, the 5 splittings on the surface 0.29 eV (31%) too low and the 3 recombinations 0.28 eV (22%) too high. In rev-vdW-DF2, 29 differences between them of over 0.2 eV (0.87 on average) were 58% off, and 86% had the right sign. So rev-vdW-DF2 missed our pass mark (0.2 eV and 25%, with differences under 50% off and 85% right in sign). RPBE met it. Trends between faces are barely tested. No measured case had a halogen, a precursor or a large ligand, or was on Mo or a silicide.", "In all 26 whole reactions that were checked against tabulated enthalpies (of metal halides, carbonyls and RuO₄), all four methods put the way from the gaseous precursor to the film too far uphill, by a mean 1.6 to 1.9 eV a molecule (47% to 57% of the mean size). Their spread doesn't show this error, and how it's shared among the steps is unknown.", "A random 162 steps were searched again on PET-MAD alone, about three times as hard and from another seed. In rev-vdW-DF2 its top was over 0.1 eV lower (about 14% of a typical barrier) in 24, and that much higher in 11. Only 10 of the lower ones were converged saddles that lead to the products, and those were at most 0.5 eV lower.", "As a test of the program alone, VASP made r²SCAN+rVV10 single points on the same structures for 1099 steps of smaller fragments without spin. Its barriers differed from our DFT code's by a mean 0.004 eV (0.6% of their mean size), and by at most 0.03."], "outcome": "The top is a saddle that was converged on DFT's forces, with a negative curvature along its mode. DFT relaxations from its two sides gave the structures before and after it. Those could stop at 0.05 eV/Å, so either may be a shelf and no true minimum.", "top_above_the_reactants_eV": {"rev-vdW-DF2": 1.25, "r²SCAN+rVV10": 1.35, "optB88-vdW": 1.29, "RPBE": 1.66, "range": "0.41 eV, 30% of their mean size (0.10 eV without RPBE)"}, "top_above_the_free_molecule_eV": {"rev-vdW-DF2": -2.31, "r²SCAN+rVV10": -2.84, "optB88-vdW": -2.21, "RPBE": -1.44, "range": "1.40 eV, 64% of their mean size (0.63 eV without RPBE)", "signs": "agree"}, "reaction_energy_eV": {"rev-vdW-DF2": 0.98, "r²SCAN+rVV10": 0.99, "optB88-vdW": 1.09, "RPBE": 1.5, "range": "0.52 eV, 46% of their mean size (0.11 eV without RPBE)", "signs": "agree"}, "rates": {"about": "By transition-state theory, at kT/h over the highest in free energy of the top and the two sides, with no tunnelling, diffusion or count of equivalent paths. Where two fragments meet, a constant is per site, and is to be multiplied by both coverages. The adsorbate's atoms vibrate harmonically on a rigid slab, with imaginary modes and those under 50 cm⁻¹ raised to that, which understates the entropy of what is loosely bound.", "°C": [200, 300, 400], "forward": {"rev-vdW-DF2_zero_point_change_to_the_top_eV": -0.01, "rev-vdW-DF2_prefactor_over_the_top_at_300_°C_per_s": "1.4e+12", "log10_rate_constant_per_s": {"rev-vdW-DF2": [-1.1, 1.2, 2.9], "r²SCAN+rVV10": [-2.1, 0.4, 2.2], "optB88-vdW": [-1.5, 0.9, 2.6], "RPBE": [-5.4, -2.4, -0.2], "range": [4.3, 3.6, 3.1], "range_without_RPBE": [1.0, 0.8, 0.7]}}, "backward": {"rev-vdW-DF2_zero_point_change_to_the_top_eV": -0.01, "rev-vdW-DF2_prefactor_over_the_top_at_300_°C_per_s": "6.4e+12", "log10_rate_constant_per_s": {"rev-vdW-DF2": [10.0, 10.5, 10.8], "r²SCAN+rVV10": [9.1, 9.8, 10.3], "optB88-vdW": [10.7, 11.1, 11.4], "RPBE": [11.2, 11.5, 11.7], "range": [2.1, 1.7, 1.4], "range_without_RPBE": [1.6, 1.3, 1.1]}}, "from_the_gas": {"about": "Of an ideal gas that is trapped at every collision, and then either leaves or takes this step, on 15 sites a nm².", "collisions_per_site_and_s_at_10_Pa": [10000.0, 9300.0, 8600.0], "log10_chance_per_collision": {"rev-vdW-DF2": [0.0, 0.0, 0.0], "r²SCAN+rVV10": [0.0, 0.0, 0.0], "optB88-vdW": [0.0, 0.0, 0.0], "RPBE": [0.0, 0.0, 0.0], "range": [0.0, 0.0, 0.0], "range_without_RPBE": [0.0, 0.0, 0.0]}}}, "in_rev-vdW-DF2": {"apart": {"AlCl*": "Al to 3 Ir", "Al*": "Al to 3 Ir", "Cl*": "Cl to 3 Ir"}, "along_the_path": {"before": {"eV_against_the_top_on_the_structures_mesh": -1.18, "parting_Al1–Cl2_Å": 2.09, "bonded": "Al to 3 Ir"}, "top": {"eV_against_the_top_on_the_structures_mesh": 0.0, "parting_Al1–Cl2_Å": 3.71, "bonded": "Al to 3 Ir; Cl to 1 Ir"}, "after": {"eV_against_the_top_on_the_structures_mesh": -0.22, "parting_Al1–Cl2_Å": 4.21, "bonded": "Al to 3 Ir; Cl to 3 Ir"}}, "at_the_top": {"bonds_to_the_slab_Å": {"Al1–Ir(s)": [2.46, 2.46, 2.47], "Cl2–Ir(s)": [2.35]}, "bader_charge_e": 0.96, "bader_charges_e": {"Al1": 1.37, "Cl2": -0.41}, "work_function_eV": {"clean": 5.75, "with_it": 5.38}, "d_band_centre_of_the_bonded_atoms_when_clean_eV": -2.13, "largest_move_of_a_slab_atom_Å": 0.09, "wavenumbers_cm-1": "53i 40 170 183 270 312", "structure_Å": "Al1 0.00 0.00 1.87; Cl2 0.29 -3.67 2.32; Ir(s) -1.46 -0.79 0.04; Ir(s) 1.43 -0.79 0.03; Ir(s) -0.02 1.67 0.05; Ir(s) -0.02 -3.15 0.05"}}, "notes": ["No barrier was sought between the gas and its adsorbed state."], "run_times": ["a search for a fragment's poses with the learned potential PET-MAD (98 atoms): 142 s on 16 vCPUs (AMD EPYC).", "a search for a step's saddles with the learned potential PET-MAD (98 atoms): 552 s on 16 vCPUs (AMD EPYC).", "rev-vdW-DF2 search for a saddle and its ends in our DFT code, with the learned potential PET-MAD choosing the steps (98 atoms): 1,660 s on 16 vCPUs (AMD EPYC).", "rev-vdW-DF2 relaxation of a slab in our DFT code (96 atoms): 58 s on 16 vCPUs (AMD EPYC).", "rev-vdW-DF2 single point on a slab in our DFT code, with a search for lower electronic states, 3 runs (96 to 98 atoms): 30 to 666 s each on 16 vCPUs (AMD EPYC, Intel Xeon).", "r²SCAN+rVV10 single point on a slab in our DFT code, with a search for lower electronic states, 2 runs (96 to 98 atoms): 206 to 423 s each on 16 vCPUs (AMD EPYC).", "optB88-vdW single point on a slab in our DFT code, with a search for lower electronic states, 2 runs (96 to 98 atoms): 52 to 108 s each on 16 vCPUs (AMD EPYC, Intel Xeon).", "RPBE single point on a slab in our DFT code, with a search for lower electronic states, 2 runs (96 to 98 atoms): 39 to 64 s each on 16 vCPUs (AMD EPYC).", "searches for saddles and their ends with a learned potential, and not DFT (98 atoms): 12 s on one shared H100.", "rev-vdW-DF2 force constants of an adsorbate by finite differences in our DFT code (98 atoms): 376 s on 16 vCPUs (Intel Xeon)."]}